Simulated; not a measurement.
{"formula": "LaCoRuGa2", "space_group": "I-4m2", "property": "Mössbauer parameters", "of": {"nucleus": "99Ru"}, "method": {"name": "r²SCAN", "program": "dft", "known_error": "In our tests its isomer shifts missed 11 measured ones by 0.06 mm/s on average, of a range of 1.9."}, "notes": ["The parameters are for atoms at rest. Velocities are for the γ ray of 89.4 keV. The coupling is eQVzz, for the excited level's tabulated quadrupole moment Q of +231 mb (Stone, IAEA, INDC(NDS)-0833, 2021).", "The hyperfine field rests on the calculated magnetic order, leaves out its orbital and dipolar parts, which can be as large, and isn't given as a value. In our tests on two oxides, with parallel spins, it was 0.9 and 2.9 times the measured one.", "The isomer shift is against Ru metal, from the density at the nucleus by a straight line that is fitted to the measured shifts of 11 sites. Four of those are complex ions, which we calculated in salts of our own choice. We haven't compared this nucleus's calculated couplings with measured ones.", "The gradients are those of the magnetic state, whose order, uneven filling of the orbitals or slight distortion can give a site a gradient or an asymmetry that the structure's symmetry forbids.", "The remaining notes are on the crystal's structure and ground state.", "r²SCAN puts the magnetic metals Cr, Fe and Co too low in energy beside many of their compounds, so one that has been made can seem unstable, most of all where that element is among its competing phases.", "r²SCAN can give a metal moments that are too large, or that the real one lacks, and can choose the wrong order."], "values": {"sites": {"Ru": {"isomer_shift_mm_per_s": -0.29, "quadrupole_coupling_mm_per_s": 0.6, "Vzz_1e21_V_per_m2": 7.74, "asymmetry": 0, "Vzz_axis": "along c", "contact_hyperfine_field_T": null}}}, "structure": {"cell": {"a": 4.336, "c": 9.661}, "sites": [["La", "2a", 0, 0, 0], ["Co", "2c", 0, 0.5, 0.25], ["Ru", "2d", 0, 0.5, 0.75], ["Ga", "4e", 0, 0, 0.3622]], "relaxed_in": "r²SCAN", "starting_structure": "a calculated one from the Alexandria database"}, "ground_state": {"method": "r²SCAN", "program": "dft", "energy_above_hull_meV_per_atom": 112, "magnetic_order": "ferrimagnetic"}, "notes_on_the_results": {"notes": ["At Ru the calculation gives a contact hyperfine field of −0.6 T, counted as positive along the crystal's net spin moment.", "By Löwdin's projections, Ru's d orbitals hold 7.53 electrons, and dxy + dx²−y² − (dxz + dyz)/2 − dz² is −0.19, with z along the axis of Vzz. These counts move charge from anions to cations, so they compare only between sites with like neighbours, and to about 0.03 electron. A positive imbalance makes Vzz more positive, but uneven p orbitals, which aren't counted, often outweigh it."]}, "run_times": {"this_property": ["r²SCAN single point with electric field gradients (5 atoms, 4,500 k-points, spin-polarised): 79 s on 16 vCPUs (AMD EPYC).", "r²SCAN single point with electric field gradients (5 atoms, 2,025 k-points, spin-polarised): 2.3 min on 4 vCPUs (AMD EPYC).", "r²SCAN single point (5 atoms, 1,024 k-points, spin-polarised): 86 s on 4 vCPUs (AMD EPYC).", "Together these used 36 vCPU-minutes."]}}